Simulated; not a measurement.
{"formula": "WPdPt2", "space_group": "P4/mmm", "property": "relaxed structure and formation energy", "method": {"name": "r²SCAN", "program": "our DFT code", "known_error": "On alloys and other crystals with few anions or none in our tests, it missed measured formation enthalpies by 0.05 eV per atom and volumes by 1.5% on average. Its competing phases and elements may have used any of our builds. Put on one zero, their energies agreed within 0.13 meV per atom in nine of ten, but about one magnetic run in fifty ended in another state."}, "notes": ["A learned potential took the relaxation's first steps, and DFT finished it. No distortion of lower symmetry was looked for, except any that an order of spins or orbitals brings, so the crystal may be unstable against one.", "The values with spin–orbit coupling rest on a further run, with no atom moved. All the others leave it out. In our tests on six compounds, our DFT code and VASP differed by 0.01 eV per atom on average in the coupling's effect on the formation energy.", "The hull is built from a list of measured and predicted phases of these elements, in the same method. Most of those were relaxed by a learned potential and then loosely by DFT, which in a few left the potential's cell as it was.", "In our tests the cohesive energies of 22 transition metals missed by 0.4 eV per atom on average, and a compound carries its elements' errors in proportion.", "The states at the Fermi level are averaged over about 0.1 eV.", "The formation energy is relative to bcc W, fcc Pd (ferromagnetic in r²SCAN, unlike the real metal; the moments lower that metal by about 10 meV per Pd atom) and fcc Pt.", "Our list of phases has no other structure of this formula, so none was compared."], "structure": {"cell": {"a": 2.777, "c": 7.897}, "sites": [["W", "1a", 0, 0, 0], ["Pd", "1b", 0, 0, 0.5], ["Pt", "2h", 0.5, 0.5, 0.2391]], "relaxed_in": "r²SCAN", "before_relaxation": {"source": "a calculated one from the Alexandria database", "space_group": "P4/mmm", "cell": {"a": 2.794, "c": 7.986}, "sites": [["W", "1a", 0, 0, 0], ["Pd", "1b", 0, 0, 0.5], ["Pt", "2h", 0.5, 0.5, 0.2396]]}}, "values": {"formation_energy_eV_per_atom": -0.251, "energy_above_hull_meV_per_atom": 24, "cohesive_energy_eV_per_atom": 6.11, "band_gap_eV": 0.0, "states_at_fermi_level_per_eV_per_atom": 0.79, "unenhanced_sommerfeld_coefficient_mJ_per_K2_per_mol_of_atoms": 1.86, "density_g_per_cm3": 18.56, "volume_Å3_per_atom": 15.22, "magnetic_order": "none", "formation_energy_with_spin_orbit_eV_per_atom": -0.236, "band_gap_with_spin_orbit_eV": 0.0, "states_at_fermi_level_with_spin_orbit_per_eV_per_atom": 0.75, "dimensions_of_bonding": 3, "is_polar": false, "nearest_neighbours_Å": {"W–Pt": 2.72, "Pd–Pd": 2.78}, "neighbours": {"W": "8 Pt at 2.72 Å and 4 W at 2.78 Å [cuboctahedron]", "Pd": "4 Pd at 2.78 Å and 8 Pt at 2.85 Å [cuboctahedron]", "Pt": "4 W at 2.72 Å, 4 Pt at 2.78 Å and 4 Pd at 2.85 Å [cuboctahedron]"}, "shortest_distances_of_other_pairs_Å": {"W–Pd": 3.95}, "lowest_mixture_of_other_formulas": [{"formula": "WPt2", "space_group": "Immm", "share_of_atoms": 0.625, "formation_energy_eV_per_atom": -0.348, "structure_is_from": "the Materials Project"}, {"formula": "WPd6Pt2", "space_group": "C2/m", "share_of_atoms": 0.375, "formation_energy_eV_per_atom": -0.153, "structure_is_from": "Alexandria"}], "energy_above_that_mixture_meV_per_atom": 24}, "notes_on_the_results": {"notes": ["No lower state came from starting with parallel or opposed spins. The first, coarse run had moments, which died in the relaxation."]}, "run_times": {"relaxation_and_ground_state": ["The learned potential PET-MAD, first guess at the structure, which DFT may not use (4 atoms): 10 s on 4 vCPUs (Intel Xeon).", "Our DFT code, r²SCAN single point, 18 runs: from 5 s (4 atoms, 486 k-points, light settings) to 20 s (8 atoms, 400 k-points, spin-polarised, light settings) on 4 vCPUs (AMD EPYC), summing to 2.7 min.", "Our DFT code, r²SCAN relaxation, 2 runs (4 atoms, 588 k-points, spin-polarised, 5 steps): 15 to 16 s each on 4 vCPUs (AMD EPYC).", "Our DFT code, r²SCAN relaxation (4 atoms, 3,468 k-points, 5 steps): 13 s on 16 vCPUs (AMD EPYC).", "Our DFT code, r²SCAN single point with band energies (4 atoms, 726 k-points, bands at 328 k-points): 11 s on 4 vCPUs (AMD EPYC).", "Our DFT code, r²SCAN single point with density of states (4 atoms, 2,250 k-points): 15 s on 4 vCPUs (AMD EPYC).", "Our DFT code, r²SCAN+SOC single point with density of states (4 atoms, 2,250 k-points): 17 s on 16 vCPUs (AMD EPYC).", "Together these used 23 vCPU-minutes."]}}